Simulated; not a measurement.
{"formula": "Cs2RbYF6", "space_group": "Fm-3m", "property": "Seebeck coefficient against doping and temperature", "of": {"carriers": "electrons"}, "method": {"name": "Boltzmann equation at a constant relaxation time, on HSE06's bands with spin–orbit coupling, as our own script fitted them to its levels and r²SCAN's", "program": "The DFT code and BoltzTraP2 26.3.1", "known_error": "In our only tests with gaps over 1 eV in r²SCAN, on three oxides and TiCoSb, whose gaps reach 2.2 eV, it fell short of all 14 measured coefficients, typically by a third."}, "notes": ["BoltzTraP2 interpolated the bands from 49 k-points that symmetry leaves distinct, and misses further points near the edges by about 3 meV.", "Each mass is that of one parabolic band with as many electrons and the same conductivity or Seebeck coefficient.", "While one sign of carrier conducts, the coefficient depends on how the relaxation time changes with energy, and not on its length. The second set of values has scattering in proportion to the density of states, which in doped crystals missed measurements by more, nearly always falling short, and sometimes had the wrong sign.", "The highest power factor is sought among the dopings of 10¹⁷ to 10²¹ per cm³ that give the coefficient the carriers' own sign, and leave the Fermi level within 0.5 eV of the gap.", "Doping only moves the Fermi level in the static crystal's bands, which is crude at 10²¹ per cm³. Phonon drag and polarons are left out, and whether the crystal can be so doped or so heated isn't calculated.", "The remaining notes are on the crystal's structure and ground state.", "A real form can lie above another if it is made at high pressure or temperature. DFT can also misrank two forms, as r²SCAN puts rutile above anatase, and hcp Co above bcc.", "The gap of a halide in r²SCAN is typically 25 to 35% too narrow, by our tests."], "caution": "Some of these results are doubtful; see the notes after them.", "values": {"net_doping_per_cm3": [1e+18, 1e+19, 1e+20, 1e+21], "seebeck_coefficient_microvolt_per_K": {"300 K": [-399, -208, -66, null], "600 K": [-489, -293, -120, null], "900 K": [-542, -345, -162, null]}, "seebeck_coefficient_with_scattering_by_density_of_states_microvolt_per_K": {"300 K": [-350, -166, -43, null], "600 K": [-440, -247, -85, null], "900 K": [-493, -297, -120, null]}, "conductivity_over_relaxation_time_1e18_per_ohm_m_s": {"300 K": [0.058, 0.58, 5.6, null], "600 K": [0.057, 0.56, 5.5, null], "900 K": [0.055, 0.55, 5.4, null]}, "fermi_level_above_the_conduction_band_bottom_eV": {"300 K": [-0.05, 0.02, 0.16, null], "600 K": [-0.16, -0.04, 0.14, null], "900 K": [-0.29, -0.11, 0.12, null]}, "conductivity_mass_in_electron_masses": {"300 K": [0.49, 0.49, 0.51, null], "600 K": [0.5, 0.5, 0.51, null], "900 K": [0.51, 0.51, 0.52, null]}, "seebeck_mass_in_electron_masses": {"300 K": [0.48, 0.48, 0.49, null], "600 K": [0.48, 0.48, 0.49, null], "900 K": [0.49, 0.49, 0.49, null]}, "highest_power_factor_over_relaxation_time_1e10_W_per_m_K2_s": {"300 K": 2.9, "600 K": 8.0, "900 K": 14}, "doping_at_that_power_factor_per_cm3": {"300 K": 3e+19, "600 K": 8e+19, "900 K": 1e+20}, "seebeck_coefficient_at_that_power_factor_microvolt_per_K": {"300 K": -129, "600 K": -132, "900 K": -136}, "gap_of_these_bands_eV": 8.37}, "structure": {"cell": {"a": 9.652}, "sites": [["Cs", "8c", 0.25, 0.25, 0.25], ["Rb", "4a", 0, 0, 0], ["Y", "4b", 0.5, 0.5, 0.5], ["F", "24e", 0.2758, 0, 0]], "relaxed_in": "r²SCAN", "starting_structure": "a measured one from the Crystallography Open Database"}, "ground_state": {"method": "r²SCAN", "program": "dft", "energy_above_hull_meV_per_atom": 11, "magnetic_order": "none"}, "notes_on_the_results": {"notes": ["The bands are r²SCAN's, corrected by a fit to HSE06's own levels at 38 k-points. Near the edges the fit misses a point that is left out of it by about 1 meV, on average.", "The bands have a gap of 8.37 eV, against a gap of 7.18 eV in r²SCAN with spin–orbit coupling.", "Within 0.3 eV of their bottom, the conduction bands have minima at Γ (one valley).", "A null Seebeck coefficient at one doping is where the Fermi level would lie over 0.5 eV beyond the gap, which wasn't calculated.", "The remaining notes are on the crystal's structure and ground state.", "The crystal lies 11 meV per atom above another structure of this formula, one from Alexandria in space group P-1."]}, "run_times": {"this_property": ["r²SCAN+SOC single point with band energies, 2 runs (10 atoms, 4×4×4 k-mesh): 8 s (bands at 16 k-points) and 15 s (bands at 55 k-points) on 16 vCPUs (AMD EPYC).", "r²SCAN+SOC single point with band energies, 3 runs (10 atoms, 4×4×4 k-mesh): from 10 s (bands at 4 k-points) to 12 s (bands at 3 k-points) on 4 vCPUs (AMD EPYC), summing to 34 s.", "Gaussian-process model of a hybrid's correction to the bands, 3 runs: 1 to 2 s each on 4 vCPUs (AMD EPYC), summing to 4 s.", "HSE06+SOC single point with band energies, 2 runs (10 atoms, 3×3×3 k-mesh, light settings): 45 s (bands at 19 k-points) and 48 s (bands at 15 k-points) on 16 vCPUs (AMD EPYC).", "BoltzTraP2, band interpolation and Boltzmann transport (10 atoms, 19 bands, 49 irreducible k-points): 9 s on 4 vCPUs (AMD EPYC).", "BoltzTraP2, band interpolation and search for valleys (10 atoms, 19 bands, 49 irreducible k-points): 3 s on 4 vCPUs (AMD EPYC).", "Together these used 34 vCPU-minutes."]}}